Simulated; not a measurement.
{"formula": "V2O3F3", "space_group": "P1", "property": "relaxed structure and formation energy", "method": {"name": "r²SCAN+U (U = 1 eV on V)", "program": "dft", "known_error": "On oxides and halides with a U in our tests, it missed measured formation enthalpies by 0.03 eV per atom and volumes by 1% on average. Its competing phases and elements may have used any of our builds. Put on one zero, their energies agreed within 0.13 meV per atom in nine of ten, but about one magnetic run in fifty ended in another state."}, "notes": ["A learned potential took the relaxation's first steps, and DFT finished it. No distortion of lower symmetry was looked for, except any that an order of spins or orbitals brings, so the crystal may be unstable against one.", "The hull is built from a list of measured and predicted phases of these elements, in the same method. Most of those were relaxed by a learned potential and then loosely by DFT, which in a few left the potential's cell as it was.", "The energies of the metals with a U, and of O₂, F₂ and Cl₂, each have a shift that is fitted to measured formation enthalpies.", "In our tests on fluorides of Cr and Co, the method favoured the metal's higher valence by about 0.2 eV per metal atom, which bears on the energy above the hull.", "A label such as V1 counts that element's sites, in the structure's order.", "The formation energy is relative to V's fitted energy, O₂'s fitted energy and F₂'s fitted energy.", "Its gap is called direct or indirect in the zone of the magnetic cell, which is twice as large as the crystal's primitive cell and folds its bands.", "In our tests on six oxides and oxyhalides of Ti or V with one d electron, the gap in r²SCAN with a U was 0.1 to 0.7 eV too narrow in three, but about 0.8 too wide in the three whose measured gaps are only 0.1 to 0.2 eV.", "r²SCAN+U can choose the wrong magnetic order, or give one to a crystal that really has none.", "A U can give moments to a compound with one d electron that really has none, as it does the metal SrVO₃, and VO₂, whose ions really pair."], "caution": "Some of these results are doubtful; see the notes after them.", "structure": {"cell": {"a": 5.086, "b": 5.251, "c": 12.575, "alpha": 88.77, "beta": 90.04, "gamma": 61.48}, "sites": [["V", "1a", 0, 0, 0], ["V", "1a", 0.013, 0.9997, 0.5066], ["V", "1a", 0.3242, 0.3703, 0.1651], ["V", "1a", 0.3486, 0.3348, 0.6699], ["V", "1a", 0.6808, 0.6948, 0.3439], ["V", "1a", 0.7273, 0.5969, 0.8338], ["O", "1a", 0.0073, 0.513, 0.7183], ["O", "1a", 0.1029, 0.4543, 0.2659], ["O", "1a", 0.1455, 0.6383, 0.0773], ["O", "1a", 0.336, 0.8395, 0.3821], ["O", "1a", 0.5421, 0.4498, 0.776], ["O", "1a", 0.6758, 0.1656, 0.0525], ["O", "1a", 0.7742, 0.1337, 0.602], ["O", "1a", 0.8461, 0.7924, 0.4364], ["O", "1a", 0.9628, 0.3343, 0.9136], ["F", "1a", 0.2134, 0.1023, 0.1072], ["F", "1a", 0.2498, 0.1893, 0.5435], ["F", "1a", 0.3135, 0.6567, 0.5784], ["F", "1a", 0.4437, 0.8059, 0.9338], ["F", "1a", 0.4714, 0.9765, 0.739], ["F", "1a", 0.5832, 0.5008, 0.2155], ["F", "1a", 0.6382, 0.9745, 0.243], ["F", "1a", 0.7964, 0.3162, 0.4033], ["F", "1a", 0.9101, 0.8532, 0.8759]], "relaxed_in": "r²SCAN+U (U = 1 eV on V)", "before_relaxation": {"source": "a calculated one from the Alexandria database", "space_group": "P1", "cell": {"a": 5.254, "b": 5.377, "c": 12.962, "alpha": 89.52, "beta": 89.12, "gamma": 60.88}, "sites": [["V", "1a", 0, 0, 0], ["V", "1a", 0.0166, 0.9972, 0.5032], ["V", "1a", 0.321, 0.3715, 0.1609], ["V", "1a", 0.3605, 0.3252, 0.6696], ["V", "1a", 0.6864, 0.6883, 0.344], ["V", "1a", 0.7229, 0.598, 0.832], ["O", "1a", 0.0254, 0.4897, 0.7298], ["O", "1a", 0.0711, 0.4727, 0.2558], ["O", "1a", 0.1686, 0.6284, 0.0714], ["O", "1a", 0.348, 0.821, 0.3936], ["O", "1a", 0.5491, 0.4491, 0.7708], ["O", "1a", 0.6865, 0.1488, 0.0653], ["O", "1a", 0.7489, 0.1482, 0.593], ["O", "1a", 0.8551, 0.7873, 0.4311], ["O", "1a", 0.9216, 0.3482, 0.9199], ["F", "1a", 0.2165, 0.1051, 0.1014], ["F", "1a", 0.2353, 0.1897, 0.5486], ["F", "1a", 0.2816, 0.6654, 0.5842], ["F", "1a", 0.4064, 0.8298, 0.9235], ["F", "1a", 0.5008, 0.9632, 0.7352], ["F", "1a", 0.56, 0.501, 0.2215], ["F", "1a", 0.6018, 0.9807, 0.2488], ["F", "1a", 0.8219, 0.3059, 0.399], ["F", "1a", 0.888, 0.8561, 0.8825]]}}, "values": {"formation_energy_eV_per_atom": -2.662, "energy_above_hull_meV_per_atom": 14, "band_gap_eV": 1.02, "gap_is_direct": true, "least_direct_gap_eV": 1.02, "density_g_per_cm3": 3.49, "volume_Å3_per_atom": 12.29, "magnetic_order": "antiferromagnetic", "kind_of_order_is_decided_in_this_method": true, "net_moment_μB_per_formula_unit": 0.0, "dimensions_of_bonding": 3, "is_polar": true, "nearest_neighbours_Å": {"V–O": 1.6, "V–F": 1.85}, "neighbours": {"V1": "3 O (1 at 1.60, 1 at 1.92 and 1 at 1.97 Å) and 3 F (1 at 1.90, 1 at 1.97 and 1 at 2.16 Å) [VO₃F₃ octahedron, uneven bonds, angles 79 to 101°]", "V2": "3 O (1 at 1.62, 1 at 1.90 and 1 at 2.14 Å) and 3 F (1 at 1.92, 1 at 1.95 and 1 at 1.96 Å) [VO₃F₃ octahedron, uneven bonds, angles 81 to 100°]", "V3": "3 O (1 at 1.62, 1 at 1.65 and 1 at 2.14 Å, the nearest two 105° apart) and 3 F (1 at 1.87, 1 at 1.90 and 1 at 2.14 Å) [VO₃F₃ octahedron, uneven bonds, angles 75 to 105°]", "V4": "3 O (1 at 1.65, 1 at 1.93 and 1 at 2.10 Å) and 3 F (1 at 1.87, 1 at 1.94 and 1 at 1.96 Å) [VO₃F₃ octahedron, uneven bonds, angles 81 to 99°]", "V5": "3 O (1 at 1.62, 1 at 1.66 and 1 at 2.15 Å) and 3 F (1 at 1.85, 1 at 1.92 and 1 at 2.11 Å) [VO₃F₃ octahedron, uneven bonds, angles 76 to 103°]", "V6": "3 O (2 at 1.65 and 1 at 1.94 Å) and 3 F (1 at 1.85, 1 at 2.04 and 1 at 2.12 Å) [VO₃F₃ octahedron, uneven bonds, angles 78 to 103°]", "O1, O2, O4, O5, O6, O7 and O9": "2 V (1 at 1.60 to 1.65 and 1 at 1.93 to 2.15 Å) (141 to 162° apart)", "O3 and O8": "2 V (1 at 1.65 to 1.66 and 1 at 1.90 to 1.92 Å) (161 to 162° apart)", "F1, F2, F3, F8 and F9": "2 V at 1.90 to 2.04 Å (138 to 153° apart)", "F4, F5, F6 and F7": "2 V (1 at 1.85 to 1.87 and 1 at 2.11 to 2.16 Å) (144 to 161° apart)"}, "shortest_distances_of_other_pairs_Å": {"V–V": 3.42}, "lowest_mixture_of_other_formulas": [{"formula": "VOF2", "space_group": "Cc", "share_of_atoms": 0.5, "formation_energy_eV_per_atom": -2.88, "structure_is_from": "our own calculations"}, {"formula": "V2O3F4", "space_group": "C2/c", "share_of_atoms": 0.281, "formation_energy_eV_per_atom": -2.61, "structure_is_from": "our own calculations"}, {"formula": "V2O5", "space_group": "P4/n", "share_of_atoms": 0.219, "formation_energy_eV_per_atom": -2.296, "structure_is_from": "our own calculations"}], "energy_above_that_mixture_meV_per_atom": 14}, "notes_on_the_results": {"notes": ["Through its 3 O and 3 F, each V shares corners with 6 V (V–O/F–V 138 to 162°).", "The V₂O₅ in the mixture lies 11 meV per atom below a measured form, which is in space group Pmmn (COD 2020756).", "Another structure of this formula, one built by analogy in space group P-1, is large and not calculated here, and lies about 9 meV per atom below the crystal by learned potentials' estimate. The estimate rests on a structure that a learned potential relaxed, and DFT didn't.", "Another structure of this formula, one from the Materials Project in space group P1 too, lies 3 meV per atom below the crystal, which counts as a tie, and has nearly the same volume.", "Occupations of the d shells' natural orbitals, out of 1 for each spin, with U = 1 eV on V: V1, majority 0.92, 0.35, 0.30, 0.28, 0.22 and minority 0.31, 0.23, 0.22, 0.21, 0.09; V2, majority 0.94, 0.36, 0.29, 0.28, 0.21 and minority 0.31, 0.23, 0.21, 0.20, 0.09; V3, majority 0.39, 0.36, 0.34, 0.29, 0.27 and minority 0.37, 0.32, 0.29, 0.27, 0.22; V4, majority 0.96, 0.34, 0.28, 0.25, 0.22 and minority 0.30, 0.22, 0.20, 0.19, 0.10. Other sites are left out.", "The electrons with a U may settle in several states, and this is the lowest that a search found in this cell."]}, "run_times": {"relaxation_and_ground_state": ["The learned potential PET-OMat, first guess at the structure, which DFT may not use (24 atoms): 11 s on 4 vCPUs (AMD EPYC).", "r²SCAN+U single point, 47 runs: from 11 s (24 atoms, 40 k-points, spin-polarised) to 3.5 min (48 atoms, 96 k-points, spin-polarised) on 16 vCPUs, summing to 46 min.", "r²SCAN+U search for the lowest filling of the orbitals (24 atoms, 12 k-points, spin-polarised, light settings): 5.2 min on 4 vCPUs (Intel Xeon).", "r²SCAN+U search for the lowest filling of the orbitals (48 atoms, 6 k-points, spin-polarised, light settings): 19 s on 16 vCPUs (Intel Xeon).", "r²SCAN+U relaxation, 3 runs (24 atoms): from 60 s (140 k-points, 6 steps) to 2.1 min (72 k-points, spin-polarised, 10 steps) on 16 vCPUs (Intel Xeon), summing to 4.8 min.", "r²SCAN+U single point with band energies, 2 runs (48 atoms, 96 k-points, spin-polarised): 3.2 min (bands at 53 k-points) and 5.1 min (bands at 81 k-points) on 16 vCPUs (Intel Xeon).", "Together these used 16 vCPU-hours."]}}